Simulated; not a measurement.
{"formula": "KNaB2Cl8", "space_group": "R-3", "property": "relaxed structure and formation energy", "method": {"name": "r²SCAN+rVV10", "program": "dft"}, "notes": ["A learned potential took the relaxation's first steps, and DFT finished it. No distortion of lower symmetry was looked for, except any that an order of spins or orbitals brings, so the crystal may be unstable against one.", "The hull is built from a list of measured and predicted phases of these elements, in the same method. Most of those were relaxed by a learned potential and then loosely by DFT, which in a few left the potential's cell as it was.", "A label such as Cl1 counts that element's sites, in the structure's order.", "The formation energy is relative to bcc K, bcc Na, α-rhombohedral B and Cl₂ molecules.", "Our list of phases has no other structure of this formula, so none was compared.", "The gap of a halide in r²SCAN+rVV10 is typically 25 to 35% too narrow, by our tests."], "structure": {"cell": {"a": 6.015, "c": 26.213}, "sites": [["K", "3a", 0, 0, 0], ["Na", "3b", 0, 0, 0.5], ["B", "6c", 0, 0, 0.2542], ["Cl", "6c", 0, 0, 0.3247], ["Cl", "18f", 0.0284, 0.3059, 0.7691]], "relaxed_in": "r²SCAN+rVV10", "before_relaxation": {"source": "a calculated one from the Alexandria database", "space_group": "R-3", "cell": {"a": 6.197, "c": 27.789}, "sites": [["K", "3a", 0, 0, 0], ["Na", "3b", 0, 0, 0.5], ["B", "6c", 0, 0, 0.2521], ["Cl", "6c", 0, 0, 0.3191], ["Cl", "18f", 0.0275, 0.2978, 0.7696]]}}, "values": {"formation_energy_eV_per_atom": -1.549, "energy_above_hull_meV_per_atom": 0, "cohesive_energy_eV_per_atom": 3.64, "band_gap_eV": 6.71, "gap_is_direct": true, "least_direct_gap_eV": 6.71, "density_g_per_cm3": 2.23, "volume_Å3_per_atom": 22.82, "magnetic_order": "none", "dimensions_of_bonding": 3, "is_polar": false, "nearest_neighbours_Å": {"B–Cl": 1.85, "Na–Cl": 2.82, "K–Cl": 3.36}, "neighbours": {"K": "12 Cl (6 at 3.36 and 6 at 3.48 Å) [KCl₁₂ cuboctahedron]", "Na": "6 Cl at 2.82 Å [NaCl₆ octahedron]", "B": "4 Cl (1 at 1.85 and 3 at 1.86 Å)", "Cl1": "1 B at 1.85 Å and 3 K at 3.48 Å", "Cl2": "1 B at 1.86 Å, 1 Na at 2.82 Å and 1 K at 3.36 Å"}, "lowest_mixture_of_other_formulas": [{"formula": "KBCl4", "space_group": "I-42m", "share_of_atoms": 0.5, "formation_energy_eV_per_atom": -1.591, "structure_is_from": "our own calculations"}, {"formula": "BCl3", "space_group": "P6_3/m", "share_of_atoms": 0.333, "formation_energy_eV_per_atom": -1.172, "structure_is_from": "the Materials Project"}, {"formula": "NaCl", "space_group": "Fm-3m", "share_of_atoms": 0.167, "formation_energy_eV_per_atom": -2.147, "structure_is_from": "the Materials Project"}], "energy_above_that_mixture_meV_per_atom": -5}, "notes_on_the_results": {"notes": ["Through its 6 Cl, Na shares corners with 6 B. Through its 4 Cl, B shares corners with 3 Na. That count leaves out K.", "The relaxed crystal is itself among the listed phases, one from Alexandria.", "No moments survive from a start with parallel spins.", "The band gap is direct, at Γ."], "on_the_method": {"known_error": "On compounds with a large volume per atom in our tests, it missed measured formation enthalpies by 0.06 eV per atom and volumes by 1.7% on average. Its competing phases and elements may have used any of our builds. Put on one zero, their energies agreed within 0.13 meV per atom in nine of ten, but about one magnetic run in fifty ended in another state."}}, "run_times": {"relaxation_and_ground_state": ["The learned potential PET-MAD, first guess at the structure, which DFT may not use (12 atoms): 18 s on 4 vCPUs (Intel Xeon).", "r²SCAN+rVV10 single point (12 atoms, 32 k-points, spin-polarised): 14 s on 4 vCPUs (Intel Xeon).", "r²SCAN+rVV10 single point (12 atoms, 196 k-points): 6 s on 16 vCPUs (Intel Xeon).", "r²SCAN+rVV10 relaxation (12 atoms, 32 k-points, 6 steps): 14 s on 4 vCPUs (Intel Xeon).", "r²SCAN+rVV10 single point with band energies (12 atoms, 32 k-points, bands at 50 k-points): 9 s on 16 vCPUs (Intel Xeon).", "r²SCAN+rVV10 single point with band energies (12 atoms, 32 k-points, bands at 26 k-points): 13 s on 4 vCPUs (Intel Xeon).", "Together these used 7.9 vCPU-minutes."]}}